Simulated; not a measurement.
{"formula": "CsLiUBr6", "space_group": "P-31c", "property": "orbital make-up of the electronic states", "method": {"name": "r²SCAN+U (U = 1 eV on uranium), with Löwdin's projections of the states", "program": "dft", "known_error": "We haven't tested it with a U on an f shell, and without a U another choice of orbitals often changes a share by 10 to 60% of itself, and typically moves a centre by 0.1 eV, or by 0.3 for an early metal's d and 0.7 for a metal's p."}, "notes": ["The DFT code projects the states on free atoms' orbitals, made orthogonal by Löwdin's method, and our own script averages over energy, so counts and shares are approximate.", "A shell's centre is the mean energy of the middle 80% of its filled states, over all its element's atoms, and its marks are the means around their 10% and 90% points. Its count includes its share of the bonds, so a formally empty shell has one too.", "Energies are from the valence-band top, and states are counted down to −12 eV, or −17 for Cs 5p, U 6d and Br 4p. A shell may have gaps between its marks, so its centre is a mean and needn't be a level. Weight in a distant band can pull a mark far out, and the centre too.", "The U lowers the filled states of the shell that it acts on and raises the empty ones, so these figures depend on its size.", "In reality the 5f states of U are much changed by spin–orbit coupling and by correlation, which are left out, so their figures are only a rough guide.", "The shares of the highest filled and the lowest empty state are means over any states that are degenerate with them. Those within 0.3 eV can differ, since a flatter band nearby can outweigh that state.", "The rest of the states lies in shells that aren't named, such as most elements' outer s, or in no orbital, as between the atoms. Most metals' empty p shells aren't projected on, so their neighbours' counts and shares take in part of that weight.", "The empty d shell of Cs isn't projected on, so the other atoms' shares take in part of that weight.", "The d shell of U is wide enough to take in part of the neighbours' states, so its weight in the filled states can be too high.", "These states are calculated without spin–orbit coupling, which would split Br 4p and Cs 5p.", "The remaining notes are on the crystal's structure and ground state.", "The ground state's moments on uranium are the spins alone, without the orbital moments that spin–orbit coupling brings. The real moments on uranium, and their order, may be quite different, or they may vanish.", "In our tests on UO₂, CeO₂ and CeF₃, the gap in r²SCAN+U was about 1 to 3 eV too narrow (against the measured gaps in Chen and Kaltsoyannis, J. Phys. Chem. C 126, 11426, 2022; Lukens et al., Chemical Science, 2023; and Itoh et al., Journal of Luminescence, 2009).", "With spin–orbit coupling a gap in r²SCAN+U is usually too narrow, so it needn't be nearer the real one than the gap without.", "r²SCAN+U can choose the wrong magnetic order, or give one to a crystal that really has none."], "caution": "The crystal's structure or ground state is in some doubt; see the notes after the results.", "structure": {"cell": {"a": 7.141, "c": 16.59}, "sites": [["Cs", "2b", 0, 0, 0], ["Li", "2c", "1/3", "2/3", 0.25], ["U", "2d", "2/3", "1/3", 0.25], ["Br", "12i", -0.0016, 0.3654, 0.6526]], "relaxed_in": "r²SCAN+U (U = 1 eV on uranium)", "starting_structure": "a calculated one from the Alexandria database"}, "values": {"filled_shells": {"Cs 5p": {"electrons_per_atom": 6.0, "centre_eV": -7.24, "lower_mark_eV": -7.3, "upper_mark_eV": -7.2}, "U 6d": {"electrons_per_atom": 2.2, "centre_eV": null, "lower_mark_eV": null, "upper_mark_eV": -1.8}, "U 5f": {"electrons_per_atom": 2.8, "centre_eV": -0.65, "lower_mark_eV": -1.7, "upper_mark_eV": 0.0}, "Br 4p": {"electrons_per_atom": 5.4, "centre_eV": -1.75, "lower_mark_eV": -2.8, "upper_mark_eV": -0.9}}, "shares_within_0.3_eV_of_the_valence_band_top_percent": {"U 5f": 77, "Br 4p": 22, "the rest": 1}, "shares_within_0.3_eV_of_the_conduction_band_bottom_percent": {"U 5f": 85, "Br 4p": 13, "the rest": 2}, "shares_of_the_highest_filled_state_percent": {"U 5f": 72, "Br 4p": 27, "the rest": 1}, "shares_of_the_lowest_empty_state_percent": {"U 5f": 87, "Br 4p": 10, "the rest": 2}, "other_spins_edge_below_the_valence_band_top_eV": 0.83, "other_spins_edge_above_the_conduction_band_bottom_eV": 1.01, "top_and_bottom_have_opposite_spins": false}, "ground_state": {"method": "r²SCAN+U", "program": "dft", "energy_above_hull_meV_per_atom": 27, "magnetic_order": "ferromagnetic", "kind_of_order_is_decided_in_this_method": false}, "notes_on_the_results": {"notes": ["Part of U 6d lies far down, among the s bands, which pull its lower mark down to −14.0 eV, and can pull its centre too, which comes out at −4.06 eV, so neither is given as a value.", "The highest energy at which Cs 5p holds most of the states is −7.18 eV, and the next band begins 4.05 eV above that.", "The remaining notes are on the crystal's structure and ground state.", "The magnetic order is undecided, since the lowest states are too close to rank with confidence. The spins lie 7.1 Å or more apart and hardly couple, so they would be paramagnetic at all but the lowest temperatures.", "The electrons with a U may settle in several states, and this is the lowest that a search found in this cell."]}, "run_times": {"this_property": ["r²SCAN+U single point with density of states (18 atoms, 48 k-points, 324-point k-mesh for the density of states, spin-polarised): 98 s on 16 vCPUs (Intel Xeon)."]}}